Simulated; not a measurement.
{"formula": "CaYRh4Sn2", "space_group": "P-6m2", "property": "electric field gradients and quadrupole couplings", "method": {"name": "r²SCAN", "program": "dft", "known_error": "In our tests on 74 crystals, 83 quadrupole couplings of various elements lay typically 10% from the measured ones, and within 25% four times in five, though small ones can be far off."}, "notes": ["The gradients are for atoms at rest. Vzz is the tensor's principal value of largest size. A coupling is the size of eQVzz/h, for the isotope's tabulated quadrupole moment Q (Stone, IAEA, INDC(NDS)-0833, 2021). A site's number counts its element's sites in the structure's order.", "Spin–orbit coupling is left out, which can move the gradients at and beside Sn. In our tests it moved some heavy elements' by next to nothing, and Bi's in Bi₂Se₃ by over half."], "caution": "Some of these results are doubtful; see the notes after them.", "values": {"sites": {"Ca": {"Vzz_1e21_V_per_m2": -2.82, "asymmetry": 0.0, "Vzz_axis": "along c (towards a neighbouring Rh)", "isotope": "43Ca", "quadrupole_coupling_size_MHz": 2.79, "highest_NQR_line_MHz": 0.597}, "Y": {"Vzz_1e21_V_per_m2": -6.97, "asymmetry": 0.0}, "Rh1": {"Vzz_1e21_V_per_m2": -0.38, "asymmetry": 0.0}, "Rh2": {"Vzz_1e21_V_per_m2": 1.66, "asymmetry": 0.0}, "Sn": {"Vzz_1e21_V_per_m2": 16.3, "asymmetry": 0.0}}}, "structure": {"cell": {"a": 4.46, "c": 9.149}, "sites": [["Ca", "1a", 0, 0, 0], ["Y", "1d", "1/3", "2/3", 0.5], ["Rh", "2g", 0, 0, 0.3366], ["Rh", "2h", "1/3", "2/3", 0.1832], ["Sn", "2i", "2/3", "1/3", 0.2531]], "relaxed_in": "r²SCAN", "starting_structure": "a calculated one from the Open Quantum Materials Database"}, "ground_state": {"method": "r²SCAN", "program": "dft", "energy_above_hull_meV_per_atom": 59, "magnetic_order": "none"}, "notes_on_the_results": {"notes": ["At Y, Rh1, Rh2 and Sn, a coarser mesh of k-points may change the gradient by up to a quarter, or by 0.04 × 10²¹ V/m² where it is small."]}, "run_times": {"this_property": ["r²SCAN single point with electric field gradients (8 atoms, 2,916 k-points): 17 s on 16 vCPUs (AMD EPYC).", "r²SCAN single point with electric field gradients (8 atoms, 1,372 k-points): 35 s on 4 vCPUs (AMD EPYC).", "Together these used 6.9 vCPU-minutes."]}}